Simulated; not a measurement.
{"formula": "Al2TiO5", "space_group": "Cmcm", "property": "surface energy and band edges", "of": {"face": "(1 0 0)", "termination": "Al2TiO5, with Al2TiO5 at 1.80 Å beneath it as cut"}, "method": {"name": "r²SCAN on a slab, with HSE06 for the band edges that are marked so", "program": "dft", "known_error": "In our tests on ten faces, ionisation energies were on average 0.4 eV off in HSE06 and 0.8 in r²SCAN, and up to 1.1 and 1.7 too low (MgO), and seven faces' affinities 0.3 and 0.4 eV off on average, and up to 0.9 and 1.2; the surface energy is untested."}, "notes": ["The band edges are the crystal's own, and leave out the face's states in the gap.", "The cut breaks 8.9 Al–O (1.85 Å) and 4.4 Ti–O (1.95 Å) bonds per nm², for the two new faces together.", "The slab is bare and stoichiometric. A learned potential (PET-OMat) chose its cut and starting positions, from which r²SCAN relaxed it, with its middle held. A reconstruction may have been missed.", "The remaining notes are on the crystal's structure and ground state.", "In a wide-gap oxide of Ti, V, Nb, Ta, Mo or W, the gap in r²SCAN is typically 0 to 15% below the measured edge of absorption, by our tests."], "values": {"surface_energy_J_per_m2": 1.35, "ionisation_energy_eV": 6.75, "electron_affinity_eV": 3.28, "ionisation_energy_hse06_eV": 7.47, "electron_affinity_hse06_eV": 2.72, "gap_at_face_eV": 3.02, "filled_surface_states_above_valence_top_eV": 0.28, "empty_surface_states_below_conduction_bottom_eV": 0.16, "tensile_surface_stress_averaged_over_directions_N_per_m": 3.2, "outer_atoms_move_out_from_slab_middle_A": {"Al": -0.1, "Ti": -0.03, "O": {"least": -0.02, "greatest": 0.18}}}, "structure": {"cell": {"a": 3.592, "b": 9.346, "c": 9.67}, "sites": [["Al", "8f", 0, 0.1405, 0.0557], ["Ti", "4c", 0, 0.8159, 0.25], ["O", "4c", 0, 0.2359, 0.25], ["O", "8f", 0, 0.0445, 0.617], ["O", "8f", 0, 0.3125, 0.5665]], "relaxed_in": "r²SCAN", "starting_structure": "a calculated one from the Materials Project", "slab": {"atoms": 144, "thickness_A": 16.2, "surface_cell": {"a": 9.35, "b": 9.67, "gamma": 90.0}}}, "ground_state": {"method": "r²SCAN", "program": "dft", "energy_above_hull_meV_per_atom": 22, "magnetic_order": "none"}, "run_times": {"this_property": ["The learned potential PET-OMat, first guess at the structure, which DFT may not use (16 atoms): 9 s on 4 vCPUs (Intel Xeon).", "The learned potential PET-OMat, screening and relaxations of candidate slabs, 4 runs: from 49 s (at most 128 atoms, 1 face) to 7.2 min (at most 128 atoms, 14 faces) on 16 vCPUs, summing to 13 min.", "r²SCAN relaxation in a fixed cell, 6 runs (cell with vacuum): from 30 s (48 atoms, 10 k-points, 4 steps) to 5.1 min (144 atoms, 4 k-points, 6 steps) on 16 vCPUs (AMD EPYC), summing to 14 min.", "r²SCAN single point, 7 runs (cell with vacuum): from 10 s (48 atoms, 18 k-points) to 1.7 min (144 atoms, 9 k-points) on 16 vCPUs, summing to 5.0 min.", "r²SCAN single point, 5 runs: from 9 s (16 atoms, 108 k-points) to 53 s (64 atoms, 4 k-points, cell with vacuum) on 4 vCPUs (Intel Xeon), summing to 2.5 min.", "r²SCAN single point with band energies, 3 runs (cell with vacuum): from 2.5 min (80 atoms, 18 k-points, bands at 23 k-points) to 3.3 min (96 atoms, 12 k-points, bands at 23 k-points) on 16 vCPUs, summing to 9.1 min.", "r²SCAN single point with band energies, 2 runs (16 atoms, bands at 1 k-point): 4 s (48 k-points) and 4 s (81 k-points) on 4 vCPUs (AMD EPYC).", "HSE06 single point with band energies (16 atoms, 48 k-points, bands at 3 k-points): 51 s on 16 vCPUs (AMD EPYC).", "HSE06 single point, 3 runs (cell with vacuum): from 4.1 min (48 atoms, 8 k-points) to 99 min (96 atoms, 4 k-points) on 16 vCPUs, summing to 1.8 h.", "Together these used 41 vCPU-hours.", "These runs were for 3 cuts of its faces together."]}}